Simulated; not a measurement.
{"formula": "PdSeO4", "space_group": "C2/c", "property": "point defect", "of": {"defect": "N on O's site", "site": ["O", "8f", 0.0186, 0.2311, 0.0799]}, "method": {"name": "HSE06 supercell at one k-point, with the atoms held where r²SCAN left them after a search in PBEsol, and corrected for its size", "program": "VASP 6.6.1, with our DFT code for the band gap and the permittivities, and pydefect 0.10.1 for the correction", "known_error": "Only two deep acceptors' levels were checked, which were 0.06 and 0.13 eV deeper than measured."}, "notes": ["Charges from +1 to −1 were calculated, in a supercell of 48 atoms whose images lie 9.9 Å apart. There, at one mean-value k-point, away from Γ, VASP relaxed eleven defect structures with PBEsol, and then, with r²SCAN, the best at each charge that the defect held. A relaxation stops, often at its first step in the second functional, once it is predicted to gain under 4 meV more in the first or 8 meV in the second, and that gain is counted. One that runs out of steps may have up to 50 meV left. The size correction (after Kumagai and Oba) uses a static permittivity of 4.9 to 6.6 by axis. Of two sites it is on the one that is lowest at a charge of −1, by 0.05 eV in PBEsol. Its other charges were started only there, and on another site its levels may differ.", "Only the nearest neighbours are listed, so longer bonds may be left out.", "In such a compound of Pd, HSE06's gap may be too wide as well as too narrow, and the levels' depths err with it.", "The remaining notes are on the crystal's structure and ground state.", "In our tests on compounds of Rh, Ir, Pd, Pt or Au with oxygen or a halogen, the gap in r²SCAN was typically 30 to 50% narrower than HSE06's, which may itself be too wide."], "caution": "Some of these results are doubtful; see the notes after them.", "values": {"host_band_gap_eV": 3.3, "stable_charges": [1, 0, -1], "transition_levels": [{"charges": "+1/0", "above_valence_band_eV": 0.8, "below_conduction_band_eV": 2.5}, {"charges": "0/-1", "above_valence_band_eV": 2.65, "below_conduction_band_eV": 0.66}]}, "structure": {"cell": {"a": 7.961, "b": 5.883, "c": 7.925, "beta": 96.81}, "sites": [["Pd", "4c", 0.25, 0.25, 0], ["Se", "4e", 0, 0.0712, 0.25], ["O", "8f", 0.0186, 0.2311, 0.0799], ["O", "8f", 0.1766, 0.0809, 0.7827]], "relaxed_in": "r²SCAN", "starting_structure": "a calculated one from the Materials Project"}, "ground_state": {"method": "r²SCAN", "program": "our DFT code", "energy_above_hull_meV_per_atom": 77, "magnetic_order": "none"}, "notes_on_the_results": {"notes": ["VASP then ran HSE06 on four of the defect's structures and on the perfect cell, with the atoms held. Those are the states that were stable in r²SCAN or might become so, and the hybrid hasn't tested any other charge. The valence-band top is the perfect cell's highest level, moved by r²SCAN's step from its k-point to the true top, and the gap of 3.3 eV is HSE06's by our DFT code.", "As the Fermi level rises through the gap, the defect's charge goes from +1 to 0, then −1. (+1/0) lies 0.80 eV above the valence-band top and 2.50 eV below the conduction-band bottom. (0/−1) lies 2.65 eV above the valence-band top and 0.66 eV below the conduction-band bottom.", "Counting from the valence-band top, the study from r²SCAN's energies, in the same gap, has (+1/0) at 0.97 eV; (0/−1) at 2.37 eV.", "At a charge of −1, it has 1 O at 1.28 Å, 1 Se at 1.85 Å and 1 Pd at 1.94 Å, where O had 1 Se at 1.66 Å and 1 Pd at 2.02 Å, and lies 1.6 Å off the site, and one Se atom has moved 0.8 Å off its site. At a charge of 0, with one unpaired electron and 71% of the atoms' spin on one N and one O, it has 1 O at 1.25 Å and 1 Pd at 1.93 Å, where O had 1 Se at 1.66 Å and 1 Pd at 2.02 Å (of which 1 Se is now 1.97 Å away), and lies 1.7 Å off the site, and one Se atom has moved 0.9 Å off its site. At a charge of +1, it has 1 O at 1.19 Å and 1 Pd at 1.88 Å, where O had 1 Se at 1.66 Å and 1 Pd at 2.02 Å (of which 1 Se is now 2.12 Å away), and lies 1.6 Å off the site, and one Se atom has moved 1.1 Å off its site.", "At a charge of −1, HSE06 leaves a force of 1.6 eV/Å, net of any in the perfect cell, on an atom, so that state might gain up to some tenths of an eV by relaxing.", "The remaining notes are on the crystal's structure and ground state.", "Learned potentials relaxed some other structures of this formula and put them higher, and DFT didn't calculate them, so one may still be lower."]}, "run_times": {"this_property": ["Our DFT code, r²SCAN single point (12 atoms, 48 k-points): 10 s on 4 vCPUs (Intel Xeon Platinum 8488C).", "Our DFT code, HSE06 single point with band energies (12 atoms, 48 k-points, bands at 6 k-points): 73 s on 16 vCPUs (AMD EPYC).", "Our DFT code, r²SCAN single point with band energies (12 atoms, 108 k-points, bands at 4 k-points): 9 s on 4 vCPUs (AMD EPYC).", "Our DFT code, r²SCAN DFPT Γ-point phonons, permittivity and Born charges with their ground state (12 atoms, 96 k-points, further k-points of its own for the field's response): 41 s on 16 vCPUs (Intel Xeon).", "pydefect, finite-size charge corrections, 18 runs: 2 to 4 s each on 4 vCPUs (AMD EPYC), summing to 46 s.", "Its runs, timed or not, include those on the perfect crystal, and the semilocal search for the defect's structures."]}}